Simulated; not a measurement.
{"formula": "Sc2Ag3In3", "space_group": "Pmmm", "property": "optical response and colour of a metal", "method": {"name": "r²SCAN", "program": "dft", "known_error": "In our tests on 21 metals, its reflectance near 633 nm missed the measured one by 4 percentage points in the median, but by 19 to 28 in copper, TiN and AuAl₂, and in an earlier test by 38 in VN."}, "notes": ["The spectrum is that of independent particles, without local fields or spin–orbit coupling. The free electrons' damping isn't calculated, but taken as 0.1 eV. The transitions between bands are smeared by 0.1 eV, and their lifetimes, which would smooth peaks and dips, are left out.", "A reflectance is a flat surface's at normal incidence, and the colour is that of its mirror reflection in daylight. They and ε are means over polarisations. The film is free-standing and has that mean ε, and the sunlight is AM1.5G. The sphere is far smaller than the wavelength, and a value for a range is a mean over photon energy. The dip is the lowest clear local minimum from 390 to 750 nm, and its place is only rough.", "r²SCAN puts the filled d bands of Ag too high, so any transitions from them begin too low, in a true metal by some tenths of an eV.", "The lowest plasmon is taken as the first energy at which ε₁ rises through zero with an ε₂ under 2, or under 5 if that zero is sharp. The strongest peak of energy loss can lie far higher. Over 8 eV ε₁ often grazes zero, so the plasmon can be many eV wide, and another zero could have counted. Its energy hasn't been tested against measurement."], "values": {"unscreened_plasma_energy_of_free_electrons_eV": 5.03, "least_unscreened_plasma_energy_over_polarisations_eV": 4.42, "polarisation_of_plasmon_and_onset": "along a", "lowest_plasmon_eV": 11.42, "interband_onset_eV": null, "reflectance_percent": {"450 nm": 44, "550 nm": 48, "633 nm": 53, "650 nm": 54}, "permittivity_at_633_nm": {"ε1": -3.3, "ε2": 11}, "dip_in_reflectance": {"wavelength_nm": 410, "reflectance_percent": 41}, "interband_ε2": {"0.5 eV": 89, "0.75 eV": 51, "1 eV": 30, "1.25 eV": 17, "1.5 eV": 12, "2 eV": 11, "3 eV": 11, "5 eV": 7.1}, "plasmonic_quality_−ε1/ε2_at_633_nm": 0.31, "colour_CIELAB": {"L*": 75, "a*": 2, "b*": 5, "C*": 5}, "sunlight_absorbed_by_an_opaque_piece_percent": 36, "daylight_through_a_10_nm_film_percent": 36, "width_of_hyperbolic_range_eV": 0.0, "absorption_of_a_small_sphere_in_water_um2_per_um3": {"400 to 700 nm": 22, "700 to 1350 nm": 5.7}, "mean_interband_ε2_from_800_to_2500_nm": 36}, "structure": {"cell": {"a": 4.291, "b": 4.41, "c": 8.651}, "sites": [["Sc", "2q", 0, 0, 0.247], ["Ag", "1b", 0.5, 0, 0], ["Ag", "2t", 0.5, 0.5, 0.2453], ["In", "1d", 0.5, 0, 0.5], ["In", "1e", 0, 0.5, 0], ["In", "1g", 0, 0.5, 0.5]], "relaxed_in": "r²SCAN", "starting_structure": "a calculated one from the Alexandria database"}, "ground_state": {"method": "r²SCAN", "program": "dft", "energy_above_hull_meV_per_atom": 89, "magnetic_order": "none"}, "notes_on_the_results": {"notes": ["The free electrons' plasma energy is 5.03 eV (5.8 along a, 4.8 along b and 4.4 along c). The plasmon is given for light polarised along a, where the crystal conducts best. That polarisation's ε₁ first rises through zero at 2.94 eV, but with an ε₂ of 9.0 that is too damped to count as a plasmon. The lowest zero that is sharp, or has little loss, is the plasmon at 11.42 eV.", "Up to 8 eV, the mean ε₂ of the transitions between bands has a local peak of 14 at 3.4 eV. For light polarised along a, the ε₂ of the transitions between bands is already over 1 at 0.3 eV, the lowest energy that is looked at, so no onset is given. A clear window, in which it stays under 1 just above the plasmon, is looked for only where the plasmon lies under 5 eV.", "At 633 nm, by axis, ε is −7.8 + 8.3i along a, 0.46 + 13i along b and −2.5 + 11i along c. Depending on the polarisation, it reflects 64% along a, 46% along b and 49% along c, a contrast of 19 points by the unrounded values.", "The absorption of a small sphere of it in water has no strong, clear peak between 0.5 and 5 eV, but rises to 74 μm² per μm³ by 5 eV. The sphere's plasmon needs ε₁ near −3.5 and a small ε₂.", "From 2.19 eV to 2.94 eV, ε₁ is negative for one polarisation and positive for another, and that is the widest of several such stretches. But to count as hyperbolic it has to be larger in size than ε₂ in both, and no such range is 0.05 eV wide. Within that stretch it comes nearest at 2.48 eV, where ε is −2.4 + 9.8i along a, −2.2 + 14i along b and 2.1 + 11i along c."]}, "run_times": {"this_property": ["r²SCAN single point with independent-particle optics (8 atoms, 392 k-points, 196-point k-mesh for the optics, 119 bands, k·p interpolation between the k-points): 2.0 min on 4 vCPUs (Intel Xeon)."]}}